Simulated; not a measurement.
{"formula": "Hf2VIn", "space_group": "P4/mmm", "property": "magnetic moments under pressure", "method": {"name": "r²SCAN, from cells of slightly less and more volume with the shape and atoms relaxed, at 0 K", "program": "dft", "known_error": "In our tests of r²SCAN on three strongly magnetic metals, the net moment's fall with pressure was within 12% of the measured one in two of them, but three times too small in YFe₂, and in 29 crystals whose d ln m/d ln V was 1 or more, another meta-GGA found no magnetic order in half, and typically differed by a factor of two in the rest."}, "notes": ["The values leave out spin–orbit coupling.", "The remaining notes are on the crystal's structure and ground state.", "r²SCAN can give a metal moments that are too large, or that the real one lacks, and can choose the wrong order."], "structure": {"cell": {"a": 3.417, "c": 6.844}, "sites": [["Hf", "2g", 0, 0, 0.2282], ["V", "1c", 0.5, 0.5, 0], ["In", "1d", 0.5, 0.5, 0.5]], "relaxed_in": "r²SCAN", "starting_structure": "a calculated one from the Alexandria database"}, "values": {"log_moment_slope_with_log_volume": 1.19, "hydrostatic_bulk_modulus_GPa": 116}, "ground_state": {"method": "r²SCAN", "program": "dft", "energy_above_hull_meV_per_atom": 0, "magnetic_order": "ferromagnetic"}, "notes_on_the_results": {"notes": ["With 2% less and more volume (steps of 0.02 in ln V), and the shape and atoms relaxed, in the same magnetic order, the pressure changes by +2.41 and −2.22 GPa, which is a bulk modulus of 116 GPa. Each 1% of volume changes a by 0.30% and c by 0.41%.", "The integral of the spin density's size, which is 0.64 μB per atom, changes by −2.39% when squeezed and by +2.38% when stretched, so d ln m/d ln V is 1.19. The net moment changes by −0.005 and +0.005 μB per formula unit."]}, "run_times": {"this_property": ["r²SCAN relaxation in a fixed cell, 5 runs (4 atoms, 2,700 k-points, spin-polarised): from 11 s (1 step) to 27 s (3 steps) on 16 vCPUs, summing to 87 s."]}}